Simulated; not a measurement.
{"series": "Ions by the loss of C5Me5 from Ir(C5Me5)(C2H4)ₙ, in the gas", "what_changes": "the number of C2H4 ligands, n", "about": "These values are gathered from the members' own records, and the series may have further members that aren't given here. A pair of members is compared in the methods that have both. The methods disagree on it if two put it in opposite orders, each by more than any stated margin, and it's otherwise too close to tell if one is within that margin. Signs are counted likewise. A percentage is null where the mean size is within the margin. Agreement between methods doesn't show that they're right.", "quantities": [{"quantity": "the threshold at 0 K of dissociative attachment, with the electron on what is lost, in eV", "methods_and_checks": ["A threshold is the least energy that an electron has to bring for the parts at rest, with no barrier or resonance calculated, and a negative one means that the step gives out energy. Single points in PySCF, in a triple-zeta basis with diffuse functions (quadruple zeta for CCSD(T)), on ωB97X-D3(BJ) structures, with a shared spin–orbit shift and, unless the value is vertical, zero-point energy. A member may never have been made. Each ion has the lowest form that any start reached. Other isomers weren't searched for, and may lie lower. Thresholds of attachment aren't checked against measurements."], "members": [{"member": "e⁻ + Ir(C5Me5) → Ir + C5Me5⁻", "note": "The methods disagree on the spin of Ir(C5Me5): the singlet is lower in B2GP-PLYP-D3(BJ), by up to 0.15 eV. The relaxed Ir(C5Me5) is taken as the triplet in every method. The spin–orbit shift, which is only rough for a transition metal's ions, is 0.30 eV for this value.", "ωB97M-V": 1.71, "PBE0-D3(BJ)": 1.81, "r²SCAN-D4": 2.06, "B2GP-PLYP-D3(BJ)": 2.05}, {"member": "e⁻ + Ir(C5Me5)(C2H4) → Ir(C2H4) + C5Me5⁻", "ωB97M-V": 2.77, "PBE0-D3(BJ)": 2.85, "r²SCAN-D4": 2.83, "B2GP-PLYP-D3(BJ)": 3.09}, {"member": "e⁻ + Ir(C5Me5)(C2H4)2 → Ir(C2H4)2 + C5Me5⁻", "ωB97M-V": 2.63, "PBE0-D3(BJ)": 2.63, "r²SCAN-D4": 2.47, "B2GP-PLYP-D3(BJ)": 2.98}], "agreement": {"margin": 0.05, "all methods": {"on_each_member's_sign": {"agree": 3, "disagree": 0}, "on_each_pair's_order": {"agree": 3, "disagree": 0}}, "PBE0-D3(BJ) against ωB97M-V": {"on_each_member's_sign": {"agree": 3, "disagree": 0}, "on_each_pair's_order": {"agree": 3, "disagree": 0}, "mean_difference": 0.06, "mean_absolute_difference_as_percent_of_the_mean_size": 2.5, "mean_absolute_difference_in_changes_between_members_as_percent_of_their_mean_size": 9.4}, "r²SCAN-D4 against ωB97M-V": {"on_each_member's_sign": {"agree": 3, "disagree": 0}, "on_each_pair's_order": {"agree": 3, "disagree": 0}, "mean_difference": 0.0833, "mean_absolute_difference_as_percent_of_the_mean_size": 8.0, "mean_absolute_difference_in_changes_between_members_as_percent_of_their_mean_size": 48.1}, "B2GP-PLYP-D3(BJ) against ωB97M-V": {"on_each_member's_sign": {"agree": 3, "disagree": 0}, "on_each_pair's_order": {"agree": 3, "disagree": 0}, "mean_difference": 0.337, "mean_absolute_difference_as_percent_of_the_mean_size": 14.2, "mean_absolute_difference_in_changes_between_members_as_percent_of_their_mean_size": 2.8}}}, {"quantity": "the threshold at 0 K of dissociative ionisation, in eV", "methods_and_checks": ["A threshold is the least energy that an electron has to bring for the parts at rest, with no barrier or resonance calculated, and a negative one means that the step gives out energy. Single points in PySCF, in a triple-zeta basis with diffuse functions (quadruple zeta for CCSD(T)), on ωB97X-D3(BJ) structures, with a shared spin–orbit shift and, unless the value is vertical, zero-point energy. A member may never have been made. Each ion has the lowest form that any start reached. Other isomers weren't searched for, and may lie lower. The check that follows covers only the members that are marked as within it. On 16 measured thresholds of dissociative ionisation (of halomethanes, three hydrides and three carbonyls), ωB97M-V is off by a mean of 0.25 eV (2.1%), which passes the limit of 3% that was set beforehand, as do its trends."], "members": [{"member": "e⁻ + Ir(C5Me5) → Ir⁺ + C5Me5 + 2 e⁻", "note": "The methods disagree on the spin of Ir(C5Me5): the singlet is lower in B2GP-PLYP-D3(BJ), by up to 0.15 eV. The relaxed Ir(C5Me5) is taken as the triplet in every method. The methods disagree on the spin of Ir⁺: the triplet is lower in ωB97M-V, by up to 0.13 eV. The relaxed Ir⁺ is taken as the quintet in every method.", "ωB97M-V": 11.83, "PBE0-D3(BJ)": 11.86, "r²SCAN-D4": 12.05, "B2GP-PLYP-D3(BJ)": 12.18}, {"member": "e⁻ + Ir(C5Me5)(C2H4) → Ir(C2H4)⁺ + C5Me5 + 2 e⁻", "ωB97M-V": 11.48, "PBE0-D3(BJ)": 11.52, "r²SCAN-D4": 11.55, "B2GP-PLYP-D3(BJ)": 12.05}, {"member": "e⁻ + Ir(C5Me5)(C2H4)2 → Ir(C2H4)2⁺ + C5Me5 + 2 e⁻", "note": "The triplet of Ir(C2H4)2⁺ lies too close to its singlet to be sure of its spin.", "ωB97M-V": 11.48, "PBE0-D3(BJ)": 11.26, "r²SCAN-D4": 11.08, "B2GP-PLYP-D3(BJ)": 11.72}], "agreement": {"margin": 0.05, "all methods": {"on_each_member's_sign": {"agree": 3, "disagree": 0}, "on_each_pair's_order": {"agree": 2, "disagree": 0, "too_close_to_tell": 1}}, "PBE0-D3(BJ) against ωB97M-V": {"on_each_member's_sign": {"agree": 3, "disagree": 0}, "on_each_pair's_order": {"agree": 2, "disagree": 0, "too_close_to_tell": 1}, "mean_difference": -0.05, "mean_absolute_difference_as_percent_of_the_mean_size": 0.8, "mean_absolute_difference_in_changes_between_members_as_percent_of_their_mean_size": 74.3}, "r²SCAN-D4 against ωB97M-V": {"on_each_member's_sign": {"agree": 3, "disagree": 0}, "on_each_pair's_order": {"agree": 2, "disagree": 0, "too_close_to_tell": 1}, "mean_difference": -0.0367, "mean_absolute_difference_as_percent_of_the_mean_size": 2.0, "mean_absolute_difference_in_changes_between_members_as_percent_of_their_mean_size": 177.1}, "B2GP-PLYP-D3(BJ) against ωB97M-V": {"on_each_member's_sign": {"agree": 3, "disagree": 0}, "on_each_pair's_order": {"agree": 2, "disagree": 0, "too_close_to_tell": 1}, "mean_difference": 0.387, "mean_absolute_difference_as_percent_of_the_mean_size": 3.3, "mean_absolute_difference_in_changes_between_members_as_percent_of_their_mean_size": 94.3}}}, {"quantity": "the threshold at 0 K of dissociative attachment, with the electron on what remains, in eV", "methods_and_checks": ["A threshold is the least energy that an electron has to bring for the parts at rest, with no barrier or resonance calculated, and a negative one means that the step gives out energy. Single points in PySCF, in a triple-zeta basis with diffuse functions (quadruple zeta for CCSD(T)), on ωB97X-D3(BJ) structures, with a shared spin–orbit shift and, unless the value is vertical, zero-point energy. A member may never have been made. Each ion has the lowest form that any start reached. Other isomers weren't searched for, and may lie lower. Thresholds of attachment aren't checked against measurements."], "members": [{"member": "e⁻ + Ir(C5Me5) → Ir⁻ + C5Me5", "note": "The methods disagree on the spin of Ir(C5Me5): the singlet is lower in B2GP-PLYP-D3(BJ), by up to 0.15 eV. The relaxed Ir(C5Me5) is taken as the triplet in every method.", "ωB97M-V": 1.58, "PBE0-D3(BJ)": 1.6, "r²SCAN-D4": 1.62, "B2GP-PLYP-D3(BJ)": 1.87}, {"member": "e⁻ + Ir(C5Me5)(C2H4) → Ir(C2H4)⁻ + C5Me5", "note": "The triplet of Ir(C2H4)⁻ lies too close to its singlet to be sure of its spin. In ωB97M-V, Ir(C2H4)⁻ is a mixture of spins (⟨S²⟩ is 0.20, against 0.00 for a pure singlet), and no energy is corrected for that.", "ωB97M-V": 3.55, "PBE0-D3(BJ)": 3.4, "r²SCAN-D4": 3.23, "B2GP-PLYP-D3(BJ)": 3.95}, {"member": "e⁻ + Ir(C5Me5)(C2H4)2 → Ir(C2H4)2⁻ + C5Me5", "ωB97M-V": 3.21, "PBE0-D3(BJ)": 3.04, "r²SCAN-D4": 2.8, "B2GP-PLYP-D3(BJ)": 3.36}], "agreement": {"margin": 0.05, "all methods": {"on_each_member's_sign": {"agree": 3, "disagree": 0}, "on_each_pair's_order": {"agree": 3, "disagree": 0}}, "PBE0-D3(BJ) against ωB97M-V": {"on_each_member's_sign": {"agree": 3, "disagree": 0}, "on_each_pair's_order": {"agree": 3, "disagree": 0}, "mean_difference": -0.1, "mean_absolute_difference_as_percent_of_the_mean_size": 4.1, "mean_absolute_difference_in_changes_between_members_as_percent_of_their_mean_size": 9.6}, "r²SCAN-D4 against ωB97M-V": {"on_each_member's_sign": {"agree": 3, "disagree": 0}, "on_each_pair's_order": {"agree": 3, "disagree": 0}, "mean_difference": -0.23, "mean_absolute_difference_as_percent_of_the_mean_size": 9.2, "mean_absolute_difference_in_changes_between_members_as_percent_of_their_mean_size": 22.8}, "B2GP-PLYP-D3(BJ) against ωB97M-V": {"on_each_member's_sign": {"agree": 3, "disagree": 0}, "on_each_pair's_order": {"agree": 3, "disagree": 0}, "mean_difference": 0.28, "mean_absolute_difference_as_percent_of_the_mean_size": 10.1, "mean_absolute_difference_in_changes_between_members_as_percent_of_their_mean_size": 12.7}}}]}